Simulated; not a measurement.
{"property": "adsorption energy", "adsorbate": "ZnEt2", "adsorbate_name": "diethylzinc", "adsorbate_formula": "C4H10Zn", "surface": "bare Ru(10-10)", "definition": "The energy of the slab with one adsorbate, less those of the relaxed clean slab and the free adsorbate, so that a negative one means binding. It has no zero-point, thermal or spin–orbit term.", "method": "Plane-wave PAW DFT, with a dipole correction and Gaussian smearing of 0.2 eV, extrapolated to none. r²SCAN+rVV10 relaxed the slabs at a cutoff of 570 eV with a Γ-centred 3×3 mesh. rev-vdW-DF2 and vdW-DF2 each relaxed the lowest structure and its references again, with no search of its own (so a looser form may be lower in it) and with the slab scaled to its own lattice, at 510 eV (570 for vdW-DF2). The free adsorbate is in a box, at Γ with 0.01 eV of smearing, relaxed from a conformer that the learned potential OrbMol chose. The DFT code's cutoffs are the middle of a smooth edge, and its single points have its search for lower electronic states. The slab's runs have no spin, though r²SCAN+rVV10 would lower the clean one's free energy at this smearing by 0.22 eV by making it magnetic, which is probably an artefact.", "slab": "The slab was cut from the bulk crystal, with 8 atomic layers. The lowest 4 are held at the bulk's places. Its cell has 64 Ru, and one adsorbate on one side, which is 1.09 per nm².", "search": "The learned potential PET-MAD with D3 and another learned potential proposed poses from 240 starts and 48 further moves. DFT took a few steps in 13 trials, and went on to relax 6. The search was for the whole molecule, and didn't look for its reactions, whose products may lie much lower. Starts were put in contact, so a barrier may lie between the gas and a structure here.", "known_errors": "Against 16 measured energies of NH₃ and small organic molecules on Cu, Ag, Au and Pt, r²SCAN+rVV10 failed our check. It missed them by 0.22 eV on average (31% of their mean), always binding too strongly, and changes between like cases by 0.22 eV (42%). The other methods' errors in the energies were 11% in rev-vdW-DF2, 34% in vdW-DF2 and 55% in RPBE (4 cases). None of those adsorbates had Zn. Against the RPA on its own structures, on Cu, Ru, Mo and TiN, r²SCAN+rVV10 bound molecules more strongly by 0.42 eV on average (44%, in 38 cases), and atoms and radicals by 0.45 eV (12%, in 17). rev-vdW-DF2 did so by 21% and 13%. In 70 random cases, two searches that were at least as thorough as this one differed by over 0.05 eV in five (by up to 1.2 eV, or about 50%), and in a sixth only one of them found a minimum with the molecule whole. So a lower structure is missed in a few per cent or more. In 25 cases, 1.3 to 2 times the area moved the energy by 0.02 eV on average (1%), and 0.19 at most. On ten metallic faces two more held layers moved CO's and O's energies by 0.06 eV on average (2%), and by 0.13 at most.", "adsorption_energy_eV": {"r²SCAN+rVV10": -3.07, "rev-vdW-DF2": -2.53, "vdW-DF2": null}, "why_null": {"vdW-DF2": "It didn't keep this form in that functional. It is split into C2H5Zn (bonded to the surface's Ru) and C2H5 (bonded to the surface's Ru). Within the adsorbate 1 Zn–C bond opened."}, "agreement": "The 2 functionals agree on the sign. They span 0.54 eV, or 18% of r²SCAN+rVV10's value.", "lower_product_from_another_start": {"about": "So in r²SCAN+rVV10 the whole adsorbate is at best metastable. The barrier to this wasn't calculated and may be high, and other products may lie lower.", "binding": "It is split into C2H5Zn (bonded to the surface's Ru) and C2H5 (bonded to the surface's Ru). Within the adsorbate 1 Zn–C bond opened.", "energy_from_the_same_zero_eV": {"r²SCAN+rVV10": -3.57, "rev-vdW-DF2": -3.07, "vdW-DF2": null}, "why_null": {"vdW-DF2": "It didn't keep this form in that functional. It is split into Zn (bonded to the surface's Ru) and 2 × C2H5 (bonded to the surface's Ru). Within the adsorbate 2 Zn–C bonds opened."}}, "log10_of_the_desorption_rate_per_s": {"about": "Only an estimate, which takes the binding energy for the barrier. Its prefactor of 1e16 per second is assumed, and could be off by two or three powers of ten. Each 0.1 eV of error in the energy is about another, and r²SCAN+rVV10 mostly binds too strongly, so the true rate is probably higher, and may lie outside the range. A reaction may come first.", "150 °C": {"r²SCAN+rVV10": -21, "range_over_the_functionals": [-21, -14]}, "300 °C": {"r²SCAN+rVV10": -11, "range_over_the_functionals": [-11, -6]}}, "in_r²SCAN+rVV10": {"geometry": {"about": "A bond here is a distance within 0.4 Å of the sum of two covalent radii, or 0.3 Å with H.", "binding": "Its Zn is bonded to 4 Ru of the surface; 2 of its C are each bonded to 1 Ru of the surface.", "bonds_to_the_surface": {"adsorbate Zn (which had bonds to 2 C) to surface Ru": {"ang": [2.54, 2.54, 2.62, 2.62], "bond_index_ICOBI": [0.13, 0.13, 0.12, 0.12]}, "adsorbate C (which had bonds to 1 C, 2 H and 1 Zn) to surface Ru": {"ang": [2.34, 2.35], "bond_index_ICOBI": [0.34, 0.33]}}, "height_of_its_lowest_Zn_over_the_outermost_Ru_ang": 1.48, "its_most_changed_bonds_free_and_adsorbed_ang": {"Zn–C": [[1.93, 2.108], [1.93, 2.101]], "C–H": [[1.092, 1.113], [1.092, 1.112], [1.096, 1.109], [1.096, 1.108]], "C–C": [[1.534, 1.524], [1.534, 1.524]]}, "angles_free_and_adsorbed_deg": {"at its bonded Zn": [[179.8], [128.8]]}, "largest_move_in_the_slab_but_for_H_ang": {"Ru": 0.11}, "shortest_distance_to_its_periodic_images_ang": 3.48}, "parts_of_the_energy_eV": {"straining_the_slab": 0.22, "straining_the_adsorbate": 1.14, "between_its_periodic_images_without_the_slab": -0.01, "joining_the_two_in_those_shapes": -4.42}, "rVV10's_term_within_the_whole_eV": -0.74, "bader_charges_e": {"net_on_the_adsorbate's_atoms": -0.02, "at_its_closest_bonds_before_and_after": {"adsorbate Zn (which had bonds to 2 C)": [0.78, 0.66], "adsorbate C (which had bonds to 1 C, 2 H and 1 Zn)": [-0.31, -0.36], "surface Ru": [-0.06, 0.04]}}, "dipole_of_the_free_adsorbate_debye": 0.04, "work_function_clean_and_covered_eV": [4.83, 3.73], "d_band_centre_of_the_clean_site_from_the_fermi_level_eV": {"Ru": -1.62}, "structure": {"about": "In Å, from the slab's nearest atom, with z along the outward normal.", "cell_ang": [[10.788, 0.0, 0.0], [-5.394, 8.504, 0.0], [0.0, 0.0, 32.0]], "adsorbate": ["Zn -0.01 -2.12 1.40", "C 1.79 -0.17 2.77", "C 0.34 -0.26 2.31", "H 1.89 0.37 3.72", "H 2.26 -1.15 2.89", "H 2.41 0.40 2.05", "H -0.05 0.75 2.06", "H -0.33 -0.56 3.13", "C -1.82 -4.07 2.75", "C -0.37 -3.98 2.31", "H -2.43 -4.66 2.03", "H -1.94 -4.59 3.70", "H -2.31 -3.09 2.84", "H 0.29 -3.67 3.13", "H 0.03 -4.99 2.07"], "nearest_atoms_of_the_slab": ["Ru 0.00 0.00 0.00", "Ru -2.73 -4.25 -0.10", "Ru -0.02 -4.23 0.00", "Ru 2.71 0.02 -0.10", "Ru 1.37 -2.13 -0.83", "Ru -1.39 -2.10 -0.83", "Ru -1.35 2.11 -0.78", "Ru 1.33 -6.34 -0.78", "Ru 1.33 2.13 -0.79", "Ru -1.35 -6.36 -0.79", "Ru -2.74 0.02 -0.10", "Ru 2.72 -4.25 -0.10", "Ru -5.42 -4.25 -0.11", "Ru 5.40 0.02 -0.11"]}}, "as_the_other_functionals_relaxed_it": {"rev-vdW-DF2": {"lattice_longer_by_percent": 0.5, "bond_from_its_Zn_to_Ru_ang": 2.57}}, "orbital_levels_from_the_vacuum_eV": {"about": "An empty level within 1.2 eV of the vacuum is left out.", "r²SCAN+rVV10": {"free_adsorbate": {"highest_filled": -5.64}}}, "runs_below": "They are those on the slab with its adsorbate, and any that ran out of memory. The references' had like inputs, and are left out with their warnings. The first steps were stopped after six on purpose, which the DFT code can call a failure.", "run_times": ["run in the DFT code that needed more memory, 3 runs: 34 to 750 s each on 8 vCPUs (AMD EPYC, Intel Xeon).", "relaxations with a learned potential, and not DFT (79 atoms): 15 s on one shared H100.", "search for poses with the learned potential PET-MAD-S 1.6.0 and D3 (79 atoms): 892 s on 16 vCPUs (Intel Xeon).", "r²SCAN+rVV10 first steps from several poses in the DFT code, 4 runs (79 atoms): 1,741 to 2,656 s each on 8 vCPUs (AMD EPYC, Intel Xeon).", "r²SCAN+rVV10 relaxation, 4 runs (79 atoms): 610 to 1,466 s each on 8 vCPUs (AMD EPYC, Intel Xeon).", "r²SCAN+rVV10 single point (79 atoms): 450 s on 16 vCPUs (AMD EPYC).", "r²SCAN+rVV10 single point, 2 runs (79 atoms): 895 to 1,161 s each on 8 vCPUs (Intel Xeon).", "rev-vdW-DF2 relaxation, 2 runs (79 atoms): 307 to 604 s each on 8 vCPUs (AMD EPYC, Intel Xeon).", "rev-vdW-DF2 single point, 2 runs (79 atoms): 85 to 214 s each on 8 vCPUs (AMD EPYC, Intel Xeon).", "vdW-DF2 relaxation, 2 runs (79 atoms): 596 to 1,698 s each on 8 vCPUs (AMD EPYC).", "vdW-DF2 single point, 2 runs (79 atoms): 112 to 123 s each on 8 vCPUs (AMD EPYC)."]}